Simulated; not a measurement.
{"property": "XPS core-level shifts at a defect", "host": "silicon", "formula": "Si", "space_group": "Fd-3m", "defect": "Ge on a site of Si next to an interstitial C", "symbol": "Ge_Si–C_i(0)", "charge": 0, "series": ["Core-level shifts of C in silicon", "Core-level shifts of Ge in silicon", "Core-level shifts of the host's atoms around a guest on a site of Si next to an interstitial C in silicon"], "method": "Every value is calculated by DFT, and not measured, in the plane-wave PAW program VASP 6.6.1. The cell has 216 sites, on a lattice from r²SCAN in our DFT code, with one mean-value k-point, a cutoff of 410 eV, a finer grid for the density than usual and the PAW files C, Ge_d_GW and Si_GW. The start is the lowest state of this charge in an earlier search of many sites, shapes and spins, in r²SCAN and HSE06. Its relaxation is in the meta-GGA r²SCAN, as a closed shell. That state's bonds, charges and core levels are used to choose at most three atoms, within 5.5 Å of the defect. On that structure, r²SCAN, the screened hybrid HSE06 and the GGA PBEsol give each one's binding energy as the difference of two total energies (ΔSCF), without and with a whole core hole. Its electron leaves the cell, the valence electrons relax, and the atoms and the other core electrons are held. The hole has no spin, and there is no spin–orbit coupling. Such an energy holds a constant of the PAW file, so only its shift is given, from a reference in the same supercell. Our own code aligns each cell with the perfect one by its far atoms' core levels, and takes out the potential of a charged defect's images, as Kumagai and Oba's point charges (Phys. Rev. B 89, 195205) in the crystal's calculated static permittivity. The warm-ups start from neutral atoms' density, which in a charged cell draws a harmless warning from VASP's mixer (BRMIX).", "definitions": "A positive shift is to a higher binding energy. It's that between two peaks of one sample, with one Fermi level, in the limit of few defects. A defect that moves the Fermi level also moves all the peaks together, which isn't counted. A charged defect's own potential is counted, with no screening by free carriers or by a nearby defect of the other sign. The initial-state part is from the Kohn–Sham core level in the ground state, and the screening part is the rest, which is negative where the electrons screen the hole better than at the reference. The final state is the one that an SCF with a closed shell reached, and there are no satellites, widths or intensities. Few atoms lie beside a dilute defect, so a shift doesn't show that its peak could be seen. A small v is a vacancy.", "lab_check": "This method missed its lab check, whose mark was a mean miss of 25%. On 36 shifts of a host's atom with one or two known bonds changed, r²SCAN's mean miss was 0.63 eV, or 56% of the measured shifts' mean size (59% in HSE06 and 52% in PBEsol). Of the 34 that were measured at 0.3 eV or more, it gave 33 the right sign and 1 almost no shift, but it gave the smaller shift of Si–H in silicon the wrong sign. All are lines of O, C, Si, Ge or As, so no metal's line was checked, and none was measured at a lone defect in a bulk crystal. They are of the same bond at a surface, at an interface or in a film, where its strain, screening and charge differ. Our shift was too large in 13 of the 14 where our defect was charged (mostly O–H), and too small in 15 of the 22 where it was neutral. On 6 shifts between two forms of a guest, mostly in heavily doped or implanted samples, r²SCAN's mean miss was 2.55 eV (89%), with every sign right. Most of that miss is from two shifts in SiO₂ between forms of opposite charge, which it made about 2.5 times too large.", "known_error": "In our tests in r²SCAN, a cell about twice as large moved 35 shifts at 16 charged defects by a mean 0.02 eV (1.5% of their mean size) and at most 0.08, and 12 shifts at 6 neutral ones by a mean 0.04 eV (6%) and at most 0.15, at a deep defect in silicon. A cutoff of 600 eV with harder PAW files for the light elements moved 20 shifts by a mean 0.01 eV (0.7%). Like atoms' core levels in the perfect cells differ by up to 0.04 eV, and mostly by under 0.01, so a shift of under 0.1 eV means little. Searching 61 defects again, with three times the random moves, found a lower state at 7 of their 183 stable charges (4%).", "notes": ["With one k-point, atoms that should be alike beside a deep defect in silicon can differ in their places and shifts, and the most shifted of them is the one given. ", "In our tests on a few gas molecules, the frozen core of this PAW file for Si made Si 2p shifts about 10% larger than all-electron ΔSCF's in PySCF with bonds to F or Cl, and about 20% with bonds to O."], "lines": [{"line": "C 1s", "atom": "C1", "which": "the defect's own C", "neighbours_in_r²SCAN": "3 Si at 1.73 to 1.81 Å", "against": "the line of C_Si(0) in the same crystal", "shift_eV": {"r²SCAN": -2.45, "HSE06": -2.56, "PBEsol": -2.29}, "agreement_between_methods": "The three methods agree on the sign. They span 0.27 eV, or 11% of their mean size.", "parts_in_r²SCAN_eV": {"initial_state": -2.46, "screening": 0.01}, "alignment_and_images_included_in_r²SCAN_eV": 0.04, "reference_sites_in_r²SCAN": [{"neighbours": "4 Si at 2.02 Å"}]}, {"line": "Ge 2p", "atom": "Ge2", "which": "the defect's own Ge", "neighbours_in_r²SCAN": "4 Si at 2.41 to 2.50 Å", "against": "the line of Ge_Si(0) in the same crystal", "shift_eV": {"r²SCAN": 0.07, "HSE06": 0.09, "PBEsol": 0.07}, "agreement_between_methods": "The three methods agree that it's within 0.1 eV of zero. They span 0.02 eV.", "parts_in_r²SCAN_eV": {"initial_state": 0.09, "screening": -0.02}, "alignment_and_images_included_in_r²SCAN_eV": 0.02, "reference_sites_in_r²SCAN": [{"neighbours": "4 Si at 2.39 to 2.40 Å"}]}, {"line": "Si 2p", "atom": "Si4", "which": "the Si whose bonds the defect changes most, or one of several such, which is on or near a site of its own, 1.8 Å from the nearest part of the defect", "neighbours_in_r²SCAN": "1 C at 1.80 Å, 2 Si at 2.32 Å and 1 Ge at 2.50 Å", "against": "the line of Si in the perfect crystal", "shift_eV": {"r²SCAN": 0.23, "HSE06": 0.21, "PBEsol": 0.19}, "agreement_between_methods": "The three methods agree on the sign. They span 0.04 eV, or 19% of their mean size.", "parts_in_r²SCAN_eV": {"initial_state": 0.17, "screening": 0.06}, "alignment_and_images_included_in_r²SCAN_eV": 0.01, "reference_sites_in_r²SCAN": [{"neighbours": "4 Si at 2.36 Å"}]}], "structure_in_r²SCAN": {"shape": "One C lies between the sites, with 3 Si at 1.73 to 1.81 Å. One Ge lies on a 4-fold site of Si, with 4 Si at 2.41 to 2.50 Å. Those two atoms are 3.79 Å apart.", "largest_force_eV_per_Å": 0.02, "triplet_above_the_closed_shell_at_this_structure_and_k_point_eV": 0.37, "nearest_and_most_shifted_atoms": {"columns": "atom, x, y and z (Å from the defect's middle), and initial-state shift (eV; C 1s, Ge 2p and Si 2p) from its own site in the perfect crystal, or for one of the defect's own atoms from its reference", "rows": ["C1 -1.287 1.289 -0.529 -2.46", "Ge2 1.287 -1.289 0.529 +0.09", "Si3 -1.260 1.241 1.204 +0.50", "Si4 -0.071 0.073 -1.070 +0.17", "Si5 -2.511 2.516 -1.041 +0.10", "Si6 2.799 -0.052 1.943 +0.09", "Si7 0.050 -2.803 1.943 +0.09", "Si8 2.745 -2.747 -0.804 +0.20", "Si9 -4.049 1.258 -2.250 -0.21", "Si10 -1.258 4.052 -2.253 -0.22", "Si11 -1.294 -1.507 -2.254 -0.21", "Si12 1.509 1.293 -2.256 -0.21", "Si13 0.200 2.724 2.169 -0.03", "Si14 -2.735 -0.213 2.173 -0.04", "Si15 0.112 2.658 -3.573 -0.09", "Si16 -2.661 -0.115 -3.573 -0.10", "Si17 -3.847 3.846 0.525 +0.17"]}, "references": {"C_Si(0)": "One C lies on a 4-fold site of Si, with 4 Si at 2.02 Å.", "Ge_Si(0)": "One Ge lies on a 4-fold site of Si, with 4 Si at 2.39 to 2.40 Å."}, "primitive_cell_Å": ["0.0000 2.7221 -2.7221", "-2.7221 -2.7221 0.0000", "0.0000 2.7221 2.7221"], "supercell_matrix": [[-3, -6, -3], [-3, 0, 3], [-3, 0, -3]], "nearest_image_Å": 16.3}, "run_times": ["r²SCAN relaxation in VASP, with core levels and a triplet's single point, 3 runs (216 to 217 atoms): 1,030 to 2,068 s each on 16 vCPUs (AMD EPYC, Intel Xeon).", "r²SCAN relaxation of the perfect cell in VASP, with core levels (216 atoms): 643 s on 16 vCPUs (AMD EPYC).", "r²SCAN single point in VASP, and its Bader charges in critic2 (216 atoms): 1,472 s on 16 vCPUs (AMD EPYC).", "r²SCAN single points without a core hole and with each, in VASP, from a semilocal warm-up, 4 runs (216 to 217 atoms): 648 to 2,925 s each on 16 vCPUs (AMD EPYC, Intel Xeon).", "HSE06 single point without a core hole, in VASP, from a semilocal warm-up, 4 runs (216 to 217 atoms): 1,165 to 1,833 s each on 16 vCPUs (AMD EPYC, Intel Xeon).", "HSE06 single point with a core hole, in VASP, from a semilocal warm-up, 6 runs (216 to 217 atoms): 1,073 to 2,677 s each on 16 vCPUs (AMD EPYC, Intel Xeon).", "PBEsol single points without a core hole and with each, in VASP, from a semilocal warm-up, 4 runs (216 to 217 atoms): 422 to 1,307 s each on 16 vCPUs (AMD EPYC).", "PBEsol single point without a core hole, in VASP, from a semilocal warm-up (216 atoms): 143 s on 16 vCPUs (Intel Xeon)."]}